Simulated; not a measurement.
{"series": "AlN with n In on cation sites, in a cell of 48 formula units, as a film at 0% strain", "what_changes": "the number n", "about": "These values are gathered from the members' own records, and the series may have further members that aren't given here. A pair of members is compared in the methods that have both. The methods disagree on it if two put it in opposite orders, each by more than any stated margin, and it's otherwise too close to tell if one is within that margin. Signs are counted likewise. A percentage is null where the mean size is within the margin. Agreement between methods doesn't show that they're right.", "quantities": [{"quantity": "the wurtzite phase's gap, in eV", "methods_and_checks": ["DFT, from structures that the learned potential PET-MAD proposed. Each semilocal functional has its own relaxations, and any other method is a single point on those of r²SCAN+rVV10. A film is a bulk cell, strained from its own composition's stress-free wurtzite phase. The gap counts a defect's level. The nearest checks against measurements follow. The HSE06 gap, against AlScN, AlBN, AlYN and ZnMgO films: 12% off on 13 values (mark 10%); the changes are 39% off; 7 of 8 go the right way. This missed our marks."], "members": [{"member": "n = 0 (Al48N48)", "r²SCAN+rVV10": 4.89, "r²SCAN": 4.9, "PBEsol": 4.11, "LDA": 4.42, "HSE06": 5.63, "G₀W₀@r²SCAN": 6.42}, {"member": "n = 4 (Al44In4N48)", "r²SCAN+rVV10": 4.01, "r²SCAN": 4.02, "PBEsol": 3.36, "LDA": 3.6, "HSE06": 4.79}, {"member": "n = 8 (Al40In8N48)", "r²SCAN+rVV10": 3.42, "r²SCAN": 3.42, "PBEsol": 2.84, "LDA": 3.05, "HSE06": 4.2}, {"member": "n = 16 (Al32In16N48)", "r²SCAN+rVV10": 2.45, "r²SCAN": 2.46, "PBEsol": 1.98, "LDA": 2.15, "HSE06": 3.23}], "agreement": {"margin": 0.03, "all methods": {"on_each_member's_sign": {"agree": 4, "disagree": 0}, "on_each_pair's_order": {"agree": 6, "disagree": 0}}, "r²SCAN against r²SCAN+rVV10": {"on_each_member's_sign": {"agree": 4, "disagree": 0}, "on_each_pair's_order": {"agree": 6, "disagree": 0}, "mean_difference": 0.0075, "mean_absolute_difference_as_percent_of_the_mean_size": 0.2, "mean_absolute_difference_in_changes_between_members_as_percent_of_their_mean_size": 0.4}, "PBEsol against r²SCAN+rVV10": {"on_each_member's_sign": {"agree": 4, "disagree": 0}, "on_each_pair's_order": {"agree": 6, "disagree": 0}, "mean_difference": -0.62, "mean_absolute_difference_as_percent_of_the_mean_size": 16.8, "mean_absolute_difference_in_changes_between_members_as_percent_of_their_mean_size": 12.6}, "LDA against r²SCAN+rVV10": {"on_each_member's_sign": {"agree": 4, "disagree": 0}, "on_each_pair's_order": {"agree": 6, "disagree": 0}, "mean_difference": -0.387, "mean_absolute_difference_as_percent_of_the_mean_size": 10.5, "mean_absolute_difference_in_changes_between_members_as_percent_of_their_mean_size": 7.0}, "HSE06 against r²SCAN+rVV10": {"on_each_member's_sign": {"agree": 4, "disagree": 0}, "on_each_pair's_order": {"agree": 6, "disagree": 0}, "mean_difference": 0.77, "mean_absolute_difference_as_percent_of_the_mean_size": 20.9, "mean_absolute_difference_in_changes_between_members_as_percent_of_their_mean_size": 1.5}}}, {"quantity": "the barrier to uniform reversal by the layered hexagonal structure, in meV per formula unit", "methods_and_checks": ["DFT, from structures that the learned potential PET-MAD proposed. Each semilocal functional has its own relaxations, and any other method is a single point on those of r²SCAN+rVV10. A film is a bulk cell, strained from its own composition's stress-free wurtzite phase. A barrier is its top over the starting state, so it leaves out the larger climb from any lower structure on the way. Barriers have no measured values. The nearest checks against measurements follow, for r²SCAN+rVV10. The steepest slope of a uniform reversal's energy against its polarisation, in stress-free cells, against alloy films' coercive fields: 4.0 times as large on 9 values (mark 50%). This missed our marks. In clamped AlScN it's 6 times. Films switch by nuclei and moving walls. That slope's relative changes, against those of coercive fields: the changes are 39% off; 12 of 14 go the right way. This met our marks."], "members": [{"member": "n = 0 (Al48N48)", "r²SCAN+rVV10": 434.9, "r²SCAN": 440.3, "PBEsol": 397.0, "LDA": 405.3, "HSE06": 431.1, "RPA@r²SCAN": 435.8}, {"member": "n = 4 (Al44In4N48)", "r²SCAN+rVV10": 473.1, "r²SCAN": 476.6, "PBEsol": 436.6, "LDA": 449.1, "HSE06": 468.6}, {"member": "n = 8 (Al40In8N48)", "r²SCAN+rVV10": 508.9, "r²SCAN": 509.8, "PBEsol": 474.0, "LDA": 489.6, "HSE06": 503.7}, {"member": "n = 16 (Al32In16N48)", "r²SCAN+rVV10": 522.9, "r²SCAN": 519.7, "PBEsol": 494.1, "LDA": 513.2, "HSE06": 517.5}], "agreement": {"margin": 2.0, "all methods": {"on_each_member's_sign": {"agree": 4, "disagree": 0}, "on_each_pair's_order": {"agree": 6, "disagree": 0}}, "r²SCAN against r²SCAN+rVV10": {"on_each_member's_sign": {"agree": 4, "disagree": 0}, "on_each_pair's_order": {"agree": 6, "disagree": 0}, "mean_difference": 1.65, "mean_absolute_difference_as_percent_of_the_mean_size": 0.7, "mean_absolute_difference_in_changes_between_members_as_percent_of_their_mean_size": 9.5}, "PBEsol against r²SCAN+rVV10": {"on_each_member's_sign": {"agree": 4, "disagree": 0}, "on_each_pair's_order": {"agree": 6, "disagree": 0}, "mean_difference": -34.5, "mean_absolute_difference_as_percent_of_the_mean_size": 7.1, "mean_absolute_difference_in_changes_between_members_as_percent_of_their_mean_size": 9.6}, "LDA against r²SCAN+rVV10": {"on_each_member's_sign": {"agree": 4, "disagree": 0}, "on_each_pair's_order": {"agree": 6, "disagree": 0}, "mean_difference": -20.6, "mean_absolute_difference_as_percent_of_the_mean_size": 4.3, "mean_absolute_difference_in_changes_between_members_as_percent_of_their_mean_size": 21.5}, "HSE06 against r²SCAN+rVV10": {"on_each_member's_sign": {"agree": 4, "disagree": 0}, "on_each_pair's_order": {"agree": 6, "disagree": 0}, "mean_difference": -4.72, "mean_absolute_difference_as_percent_of_the_mean_size": 1.0, "mean_absolute_difference_in_changes_between_members_as_percent_of_their_mean_size": 1.8}}}, {"quantity": "the barrier on the lowest free path found, in meV per formula unit", "methods_and_checks": ["DFT, from structures that the learned potential PET-MAD proposed. Each semilocal functional has its own relaxations, and any other method is a single point on those of r²SCAN+rVV10. A film is a bulk cell, strained from its own composition's stress-free wurtzite phase. A barrier is its top over the starting state, so it leaves out the larger climb from any lower structure on the way. On a free path the rows of atoms needn't reverse in step, so its barrier depends on the cell's size. The main method is r²SCAN+rVV10. The other methods have only the saddle that is highest in the main one. Barriers have no measured values. The nearest checks against measurements follow, for r²SCAN+rVV10. The steepest slope of a uniform reversal's energy against its polarisation, in stress-free cells, against alloy films' coercive fields: 4.0 times as large on 9 values (mark 50%). This missed our marks. In clamped AlScN it's 6 times. Films switch by nuclei and moving walls. That slope's relative changes, against those of coercive fields: the changes are 39% off; 12 of 14 go the right way. This met our marks."], "members": [{"member": "n = 0 (Al48N48)", "r²SCAN+rVV10": 95.9, "r²SCAN": 92.2, "PBEsol": 93.6, "LDA": 97.3, "HSE06": 93.0}, {"member": "n = 4 (Al44In4N48)", "r²SCAN+rVV10": 93.5, "r²SCAN": 89.3, "PBEsol": 91.6, "LDA": 95.6, "HSE06": 89.6}, {"member": "n = 8 (Al40In8N48)", "r²SCAN+rVV10": 103.0, "r²SCAN": 98.8, "PBEsol": 99.5, "LDA": 104.0, "HSE06": 98.9}, {"member": "n = 16 (Al32In16N48)", "r²SCAN+rVV10": 95.8, "r²SCAN": 89.2, "PBEsol": 93.7, "LDA": 99.2, "HSE06": 87.7}], "agreement": {"margin": 2.0, "all methods": {"on_each_member's_sign": {"agree": 4, "disagree": 0}, "on_each_pair's_order": {"agree": 3, "disagree": 0, "too_close_to_tell": 3}}, "r²SCAN against r²SCAN+rVV10": {"on_each_member's_sign": {"agree": 4, "disagree": 0}, "on_each_pair's_order": {"agree": 4, "disagree": 0, "too_close_to_tell": 2}, "mean_difference": -4.68, "mean_absolute_difference_as_percent_of_the_mean_size": 4.8, "mean_absolute_difference_in_changes_between_members_as_percent_of_their_mean_size": 30.4}, "PBEsol against r²SCAN+rVV10": {"on_each_member's_sign": {"agree": 4, "disagree": 0}, "on_each_pair's_order": {"agree": 4, "disagree": 0, "too_close_to_tell": 2}, "mean_difference": -2.45, "mean_absolute_difference_as_percent_of_the_mean_size": 2.5, "mean_absolute_difference_in_changes_between_members_as_percent_of_their_mean_size": 17.5}, "LDA against r²SCAN+rVV10": {"on_each_member's_sign": {"agree": 4, "disagree": 0}, "on_each_pair's_order": {"agree": 4, "disagree": 0, "too_close_to_tell": 2}, "mean_difference": 1.97, "mean_absolute_difference_as_percent_of_the_mean_size": 2.0, "mean_absolute_difference_in_changes_between_members_as_percent_of_their_mean_size": 27.6}, "HSE06 against r²SCAN+rVV10": {"on_each_member's_sign": {"agree": 4, "disagree": 0}, "on_each_pair's_order": {"agree": 4, "disagree": 0, "too_close_to_tell": 2}, "mean_difference": -4.75, "mean_absolute_difference_as_percent_of_the_mean_size": 4.9, "mean_absolute_difference_in_changes_between_members_as_percent_of_their_mean_size": 55.2}}}, {"quantity": "the polarisation that reverses by the layered hexagonal structure, in μC/cm²", "methods_and_checks": ["DFT, from structures that the learned potential PET-MAD proposed. Each semilocal functional has its own relaxations, and any other method is a single point on those of r²SCAN+rVV10. A film is a bulk cell, strained from its own composition's stress-free wurtzite phase. The nearest checks against measurements follow, for r²SCAN+rVV10. The polarisation, against the remanent one of AlScN, AlBN, AlYN, AlGdN, GaScN and ZnMgO films: 7% off on 15 values (mark 10%); the changes are 37% off; 6 of 6 go the right way. This met our marks."], "members": [{"member": "n = 0 (Al48N48)", "r²SCAN+rVV10": 134.9, "r²SCAN": 134.7, "PBEsol": 133.8, "LDA": 136.0}, {"member": "n = 4 (Al44In4N48)", "r²SCAN+rVV10": 132.5, "r²SCAN": 132.2, "PBEsol": 131.7, "LDA": 133.9}, {"member": "n = 8 (Al40In8N48)", "r²SCAN+rVV10": 130.4, "r²SCAN": 130.1, "PBEsol": 129.9, "LDA": 132.1}, {"member": "n = 16 (Al32In16N48)", "r²SCAN+rVV10": 125.7, "r²SCAN": 125.3, "PBEsol": 125.5, "LDA": 127.8}], "agreement": {"margin": 0.3, "all methods": {"on_each_member's_sign": {"agree": 4, "disagree": 0}, "on_each_pair's_order": {"agree": 6, "disagree": 0}}, "r²SCAN against r²SCAN+rVV10": {"on_each_member's_sign": {"agree": 4, "disagree": 0}, "on_each_pair's_order": {"agree": 6, "disagree": 0}, "mean_difference": -0.3, "mean_absolute_difference_as_percent_of_the_mean_size": 0.2, "mean_absolute_difference_in_changes_between_members_as_percent_of_their_mean_size": 2.0}, "PBEsol against r²SCAN+rVV10": {"on_each_member's_sign": {"agree": 4, "disagree": 0}, "on_each_pair's_order": {"agree": 6, "disagree": 0}, "mean_difference": -0.65, "mean_absolute_difference_as_percent_of_the_mean_size": 0.5, "mean_absolute_difference_in_changes_between_members_as_percent_of_their_mean_size": 10.1}, "LDA against r²SCAN+rVV10": {"on_each_member's_sign": {"agree": 4, "disagree": 0}, "on_each_pair's_order": {"agree": 6, "disagree": 0}, "mean_difference": 1.57, "mean_absolute_difference_as_percent_of_the_mean_size": 1.2, "mean_absolute_difference_in_changes_between_members_as_percent_of_their_mean_size": 11.1}}}]}